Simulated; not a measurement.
{"molecule": "WCl5(OEt)", "what": "The cross section and rate for the ionisation of pentachloro(ethoxo)tungsten by electrons, with its polarisability, in the gas", "formula": "C2H5Cl5OW", "ligands": {"OEt": "ethoxo"}, "about": "Each species is calculated as one molecule in vacuum, in its lowest form found. Molecules are chosen to fill series, and some have never been made.", "series": ["The ions of WCl5X, in the gas"], "method": {"structure": "The lowest form found of the neutral, a singlet, from starts that the learned potential OrbMol-v2 proposed. It was relaxed in ωB97X-D3(BJ), in PySCF.", "cross_section": "The binary-encounter-Bethe (BEB) model of Kim and Rudd (Phys. Rev. A 50, 3954), a formula with no fitted constant, on the binding and kinetic energies of Hartree–Fock orbitals from PySCF 2.15.1. Those are in def2-TZVP. The level with the largest share (92%) of the orbital that ωB97X-D3(BJ)'s ion lacks is moved to ωB97M-V's vertical ionisation energy, as is any that lies above that, and the others keep Hartree–Fock's energies, which are often too deep. The rates depend strongly on those levels, so they're rougher than the peak. It's the total over all the ions that a collision gives, but leaves out excitation followed by autoionisation. Orbitals of like energies are listed together. Atoms beyond Ne have that basis uncontracted, and SBKJC core potentials, after Huo and Kim (Chem. Phys. Lett. 319, 576). Ionisation from those cores is left out.", "on_G₀W₀'s_levels": "The same sum, on ωB97X-D3(BJ)'s orbitals in that basis, with their binding energies from PySCF's G₀W₀ (density-fitted, by analytic continuation), and with no level moved. Each estimates a band of the photoelectron spectrum, without spin–orbit coupling, though beyond about 20 eV a real band often breaks up into satellites. Levels that DFT puts deeper than 40 eV only keep DFT's energies, and are marked so. A level's make-up is Löwdin's, in the free atoms' orbitals.", "dipole_and_polarisability": "ωB97M-V without its VV10 term, in PySCF, with all electrons in x2c-TZVPPall and diffuse functions. The polarisability is the electronic part alone, from the dipole in small static fields."}, "checks_against_measurements": ["On 1 measured peak cross section of a transition metal's compound, BEB on Hartree–Fock's levels is off by 0.30 Å² (2.0%), but that is too few to judge. BEB on G₀W₀'s levels is off by 9.7%.", "The rates, and the cross sections away from the peak, aren't checked.", "On 23 measured first photoelectron bands of transition metals' compounds (mostly closed shells), G₀W₀ is off by a mean of 0.25 eV (2.6%) and at most 0.7 eV, which passes the limit of 5% that was set beforehand. Their deeper levels aren't checked.", "On 16 measured polarisabilities (of hydrides, halides, three metallocenes and OsO4), ωB97M-V is off by a mean of 0.31 Å³ (3.6%), which passes the limit of 6% that was set beforehand, as do its trends. It had no case like this one, so this counts as unchecked."], "vertical_ionisation_energy_eV": {"ωB97M-V": 10.71, "PBE0-D3(BJ)": 10.31, "r²SCAN-D4": 9.99, "B2GP-PLYP-D3(BJ)": 10.52}, "Hartree–Fock_orbitals_[binding_eV,kinetic_eV,electrons]": [[11.8, 26.2, 2], [12.0, 26.3, 4, "moved to the ionisation energy"], [12.5, 26.3, 4], [12.9, 26.7, 4], [13.2, 33.9, 4], [14.4, 29.2, 4], [14.9, 24.5, 2], [15.1, 27.7, 4], [15.5, 21.9, 2], [15.8, 29.0, 2], [16.4, 33.1, 2], [16.7, 24.3, 2], [16.7, 29.8, 2], [18.1, 44.6, 2], [19.4, 35.5, 2], [20.2, 45.2, 2], [24.3, 41.8, 2], [28.6, 39.6, 2], [29.7, 16.4, 8], [30.7, 14.3, 2], [38.5, 72.9, 2], [59.9, 50.6, 6], [100.6, 37.2, 2], [307.3, 436.0, 4], [562.0, 794.4, 2]], "BEB_cross_section_Å²": {"12 eV": 0.341, "15 eV": 2.46, "20 eV": 8.17, "30 eV": 16.5, "50 eV": 23.5, "70 eV": 25.1, "100 eV": 24.5, "200 eV": 19.5, "500 eV": 11.4, "1000 eV": 6.91}, "its_peak": {"eV": 76, "Å²": 25.1}, "BEB_rate_coefficient_for_Maxwellian_electrons_m³_per_s": {"kT = 2 eV": {"value": 3.6e-16, "with_the_methods'_highest_and_lowest_ionisation_energies": [3.6e-16, 4.6e-16]}, "kT = 3 eV": {"value": 3.6e-15, "with_the_methods'_highest_and_lowest_ionisation_energies": [3.6e-15, 4.2e-15]}, "kT = 5 eV": {"value": 2.8e-14, "with_the_methods'_highest_and_lowest_ionisation_energies": [2.8e-14, 3e-14]}, "kT = 10 eV": {"value": 1.6e-13, "with_the_methods'_highest_and_lowest_ionisation_energies": [1.6e-13, 1.7e-13]}}, "on_G₀W₀'s_levels": {"G₀W₀_levels_[binding_eV,kinetic_eV,electrons,make-up]": [[10.8, 26.6, 6, "99% Cl 3p"], [11.5, 27.1, 6, "93% Cl 3p"], [11.7, 29.6, 2, "87% Cl 3p"], [11.7, 34.8, 2, "69% Cl 3p, 21% O 2p"], [11.9, 35.2, 2, "68% Cl 3p"], [13.1, 28.8, 4, "62% Cl 3p"], [13.6, 27.3, 4, "64% Cl 3p"], [14.0, 28.9, 2, "36% C 2p, 33% Cl 3p"], [14.1, 24.4, 2, "55% Cl 3p, 27% W 5d"], [14.5, 29.0, 2, "34% C 2p, 27% Cl 3p"], [14.7, 30.5, 2, "54% Cl 3p, 30% W 5d"], [14.8, 33.0, 2, "25% C 2p, 21% W 5d"], [14.9, 24.6, 2, "73% Cl 3p"], [16.0, 43.5, 2, "40% O 2p, 27% C 2p"], [17.3, 34.2, 2, "42% C 2p, 29% O 2p"], [18.0, 44.9, 2, "37% O 2p, 30% C 2p"], [21.5, 43.4, 2, "30% C 2s, 26% H 1s"], [24.7, 16.3, 6, "92% Cl 3s"], [24.8, 18.0, 2, "84% Cl 3s"], [25.0, 40.4, 2, "46% C 2s, 21% H 1s"], [25.5, 14.4, 2, "78% Cl 3s"], [32.2, 73.1, 2, "66% O 2s"], [53.5, 50.4, 6, "97% W 5p", "DFT's"], [89.4, 37.5, 2, "97% W 5s", "DFT's"], [281.3, 435.5, 4, "99% C 1s", "DFT's"], [525.6, 793.8, 2, "100% O 1s", "DFT's"]], "BEB_cross_section_Å²": {"12 eV": 0.648, "15 eV": 4.13, "20 eV": 11.2, "30 eV": 20.7, "50 eV": 28.2, "70 eV": 29.6, "100 eV": 28.5, "200 eV": 22.3, "500 eV": 12.9, "1000 eV": 7.78}, "its_peak": {"eV": 71, "Å²": 29.6}, "BEB_rate_coefficient_for_Maxwellian_electrons_m³_per_s": {"kT = 2 eV": 5.8e-16, "kT = 3 eV": 5.4e-15, "kT = 5 eV": 3.9e-14, "kT = 10 eV": 2.1e-13}, "agreement": "Its first level, at 10.76 eV, is within 1% of ωB97M-V's vertical ionisation energy without its spin–orbit shift. Its peak is 18% above that on Hartree–Fock's levels, and its rate at kT = 3 eV is 49% above theirs."}, "in_ωB97M-V": {"dipole_moment_D": 4.48, "mean_polarisability_Å³": 23.7}, "atoms_in_ωB97X-D3(BJ)_Å": "W 0.000 0.000 0.000; Cl 1.786 1.445 -0.291; Cl 1.058 -1.660 -1.219; Cl 1.122 -0.806 1.826; Cl -1.069 1.579 1.255; Cl -1.766 -1.399 0.367; C -1.478 1.495 -3.652; C -0.268 0.944 -2.927; O -0.601 0.616 -1.584; H -1.845 2.410 -3.164; H -2.292 0.755 -3.678; H -1.198 1.741 -4.688; H 0.116 0.014 -3.381; H 0.560 1.671 -2.865", "run_times": ["ωB97X-D3(BJ) relaxations of a neutral species, with its vibrations, and its single points in four functionals and with spin–orbit coupling, and its ions at that structure, its Hartree–Fock orbitals and its dipole in small fields, in PySCF (14 atoms): 1,931 s on 16 vCPUs (AMD EPYC).", "ωB97X-D3(BJ) single points of a neutral and its cation, with the neutral's Hartree–Fock orbitals and G0W0 levels, in PySCF (14 atoms): 517 s on 16 vCPUs (Intel Xeon)."]}